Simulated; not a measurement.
{"formula": "C24H14O", "space_group": "P2_1", "property": "Bader charges", "method": {"name": "r²SCAN+rVV10, with Bader's analysis of the density", "program": "our DFT code", "known_error": "In our tests on over 100 crystals, our DFT code's and VASP's mean charges of an element differed by 0.01 e in the median, and by about 0.3 e at most, in perchlorates, where our DFT code's match a calculation with all the electrons."}, "notes": ["Sites are numbered by element in the order of the structure's list, and are given only where an element's atoms differ by 0.05 e or more.", "A Bader charge is not an oxidation state: in a salt it's usually smaller, and in an alloy it also counts how the atoms share the space.", "Our own script averages the atoms' charges, and gives any maximum of the density on a bond between two like atoms of a non-metal or metalloid to those atoms.", "The remaining notes are on the crystal's structure and ground state.", "In a crystal of molecules, the gap in r²SCAN+rVV10 was typically 35 to 45% narrower than by G₀W₀ in our tests."], "structure": {"cell": {"a": 11.006, "b": 4.86, "c": 13.529, "beta": 101.01}, "sites": [["C", "2a", 0.0031, 0.0021, 0.3024], ["C", "2a", 0.0199, 0.5, 0.1075], ["C", "2a", 0.0236, 0.164, 0.8228], ["C", "2a", 0.0591, 0.8578, 0.2317], ["C", "2a", 0.079, 0.192, 0.3622], ["C", "2a", 0.1245, 0.3953, 0.7105], ["C", "2a", 0.1416, 0.5358, 0.0911], ["C", "2a", 0.1394, 0.1916, 0.7856], ["C", "2a", 0.1802, 0.8958, 0.2161], ["C", "2a", 0.2017, 0.2387, 0.3465], ["C", "2a", 0.2203, 0.7311, 0.1428], ["C", "2a", 0.2208, 0.6828, 0.5923], ["C", "2a", 0.2261, 0.4668, 0.663], ["C", "2a", 0.2516, 0.0982, 0.2762], ["C", "2a", 0.254, 0.0496, 0.8165], ["C", "2a", 0.2715, 0.8504, 0.8936], ["C", "2a", 0.3188, 0.7414, 0.5457], ["C", "2a", 0.3393, 0.3164, 0.6892], ["C", "2a", 0.354, 0.1087, 0.7671], ["C", "2a", 0.3817, 0.7115, 0.9211], ["C", "2a", 0.4274, 0.5864, 0.5683], ["C", "2a", 0.4364, 0.3792, 0.6388], ["C", "2a", 0.4656, 0.9632, 0.7968], ["C", "2a", 0.4799, 0.7682, 0.872], ["H", "2a", 0.0349, 0.8411, 0.9356], ["H", "2a", 0.1063, 0.4537, 0.4704], ["H", "2a", 0.1389, 0.8099, 0.5763], ["H", "2a", 0.1731, 0.4043, 0.0362], ["H", "2a", 0.1969, 0.804, 0.9322], ["H", "2a", 0.2561, 0.3933, 0.3933], ["H", "2a", 0.313, 0.757, 0.1278], ["H", "2a", 0.3109, 0.9094, 0.4921], ["H", "2a", 0.3456, 0.1403, 0.2671], ["H", "2a", 0.3927, 0.5576, 0.9801], ["H", "2a", 0.4331, 0.1588, 0.1065], ["H", "2a", 0.4572, 0.5038, 0.2399], ["H", "2a", 0.5048, 0.6304, 0.5318], ["H", "2a", 0.4781, 0.7633, 0.3442], ["O", "2a", 0.0406, 0.3349, 0.4358]], "relaxed_in": "r²SCAN+rVV10", "starting_structure": "a measured one from the Crystallography Open Database"}, "values": {"mean_charges_e": {"C": 0.0, "H": 0.09, "O": -1.18}, "charges_of_unlike_sites_e": {"C1": 0.0, "C2": -0.03, "C3": -0.03, "C4": -0.03, "C5": 0.57, "C6": -0.01, "C7": -0.04, "C8": -0.01, "C9": 0.0, "C10": -0.04, "C11": -0.05, "C12": -0.1, "C13": 0.0, "C14": -0.03, "C15": 0.0, "C16": -0.04, "C17": -0.06, "C18": 0.0, "C19": 0.0, "C20": -0.04, "C21": -0.05, "C22": -0.05, "C23": -0.04, "C24": -0.04, "H1": 0.06, "H2": 0.6, "H3": 0.12, "H4": 0.05, "H5": 0.05, "H6": 0.06, "H7": 0.05, "H8": 0.05, "H9": 0.06, "H10": 0.05, "H11": 0.04, "H12": 0.03, "H13": 0.05, "H14": 0.03}, "mean_basin_volumes_Å3": {"C": 10.5, "H": 6.2, "O": 16.4}}, "ground_state": {"method": "r²SCAN+rVV10", "program": "our DFT code", "energy_above_hull_meV_per_atom": 167, "magnetic_order": "none"}, "run_times": {"this_property": ["Our DFT code, r²SCAN+rVV10 single point with Bader charges (78 atoms, 60 k-points): 56 s on 16 vCPUs (Intel Xeon)."]}}